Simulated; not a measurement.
{"formula": "PrAu2In4", "space_group": "Pnma", "property": "Bader charges", "method": {"name": "r²SCAN, with Bader's analysis of the density", "program": "our DFT code", "known_error": "In our tests on ten compounds of lanthanides with 4f in the core, our DFT code's charge on the lanthanide was 0.03 to 0.08 e higher than VASP's, and no other element's differed by more."}, "notes": ["Sites are numbered by element in the order of the structure's list, and are given only where an element's atoms differ by 0.05 e or more.", "A Bader charge is not an oxidation state: in a salt it's usually smaller, and in an alloy it also counts how the atoms share the space.", "Our own script averages the atoms' charges, and gives any maximum of the density on a bond between two like atoms of a non-metal or metalloid to those atoms.", "Electrons between the atoms, as in an electride, count as an atom's unless the density has a maximum there.", "The values leave out spin–orbit coupling.", "The remaining notes are on the crystal's structure and ground state.", "Pr is calculated as trivalent, with its 4f electrons held in the core, so their moment and levels are left out. Its PAW file is pslibrary's, regenerated with an added f projector that was set by agreement with VASP.", "The ground state's values with spin–orbit coupling are our DFT code's without it, plus the changes that VASP finds in r²SCAN, since our DFT code can't add it with our PAW files that hold 4f electrons in the core."], "structure": {"cell": {"a": 18.565, "b": 4.653, "c": 7.52}, "sites": [["Pr", "4c", 0.1427, 0.25, 0.0275], ["Au", "4c", 0.2159, 0.25, 0.5362], ["Au", "4c", 0.4632, 0.25, 0.7464], ["In", "4c", 0.0652, 0.25, 0.4793], ["In", "4c", 0.3111, 0.25, 0.2382], ["In", "4c", 0.3155, 0.25, 0.8273], ["In", "4c", 0.4651, 0.25, 0.3639]], "relaxed_in": "r²SCAN", "starting_structure": "a measured one from the Crystallography Open Database"}, "values": {"mean_charges_e": {"Pr": 1.44, "Au": -1.24, "In": 0.26}, "charges_of_unlike_sites_e": {"In1": 0.52, "In2": 0.12, "In3": 0.28, "In4": 0.12}, "mean_basin_volumes_Å3": {"Pr": 22.4, "Au": 26.2, "In": 21.9}}, "ground_state": {"method": "r²SCAN", "program": "our DFT code", "energy_above_hull_meV_per_atom": 7, "magnetic_order_without_4f_moments": "none"}, "run_times": {"this_property": ["Our DFT code, r²SCAN single point with Bader charges (28 atoms, 140 k-points): 65 s on 16 vCPUs (AMD EPYC)."]}}